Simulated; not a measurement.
{"formula": "Cs2PbThS4", "space_group": "P2/m", "property": "band gap under pressure", "method": {"name": "r²SCAN+rVV10, from cells of slightly less and more volume with the shape and atoms relaxed, at 0 K", "program": "dft", "known_error": "In our tests of r²SCAN on nine mostly stiff crystals without moments, the gap's dE/d ln V was on average 1.0 eV from the measured one and its dE/dP 7 meV per GPa, though a soft crystal's error per GPa can be many times that."}, "notes": ["The slopes leave out spin–orbit coupling, which can change them."], "caution": "The crystal's structure or ground state is in some doubt; see the notes after the results.", "values": {"gap_slope_with_pressure_meV_per_GPa": -103, "gap_slope_with_log_volume_eV": 4.25, "least_direct_gap_slope_with_log_volume_eV": 3.12, "hydrostatic_bulk_modulus_GPa": 41.1}, "structure": {"cell": {"a": 7.428, "b": 4.267, "c": 8.355, "beta": 106.88}, "sites": [["Cs", "1a", 0, 0, 0], ["Cs", "1e", 0.5, 0.5, 0], ["Pb", "1f", 0, 0.5, 0.5], ["Th", "1g", 0.5, 0, 0.5], ["S", "2m", 0.253, 0, 0.6912], ["S", "2n", 0.287, 0.5, 0.312]], "relaxed_in": "r²SCAN+rVV10", "starting_structure": "a calculated one from the Alexandria database"}, "ground_state": {"method": "r²SCAN+rVV10", "program": "dft", "energy_above_hull_meV_per_atom": 0, "band_gap_eV": 1.99, "band_gap_with_spin_orbit_eV": 1.96, "magnetic_order": "none"}, "notes_on_the_results": {"notes": ["With 2% less and more volume (steps of 0.02 in ln V), and the shape and atoms relaxed, the pressure changes by +0.86 and −0.78 GPa, which is a bulk modulus of 41.1 GPa. Each 1% of volume changes a by 0.34%, b by 0.32% and c by 0.34%, and the angles too.", "The r²SCAN+rVV10 gap changes by −87 meV when squeezed and by +83 meV when stretched, so dE/d ln V is 4.25 eV and dE/dP is −103.4 meV per GPa.", "The least direct gap changes by −64 meV when squeezed and by +60 meV when stretched, so its dE/d ln V is 3.12 eV and its dE/dP is −75.9 meV per GPa.", "The remaining notes are on the crystal's structure and ground state.", "Spin–orbit coupling narrows the gap in r²SCAN+rVV10 little, if at all. In our tests on such compounds of Pb, Bi or Po, that gap was typically 20 to 30% narrower than HSE06's, which may itself be too wide."]}, "run_times": {"this_property": ["r²SCAN+rVV10 relaxation in a fixed cell, 7 runs (8 atoms, 160 k-points): from 10 s to 26 s (both of those: 1 step) on 16 vCPUs (Intel Xeon), summing to 1.9 min.", "r²SCAN+rVV10 single point with band energies, 3 runs (8 atoms, 36 k-points): from 14 s (bands at 46 k-points) to 16 s (bands at 61 k-points) on 4 vCPUs (Intel Xeon), summing to 46 s.", "Together these used 33 vCPU-minutes."]}}